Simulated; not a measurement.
{"formula": "Ba2MgFe2B2P4O18", "space_group": "P-1", "property": "band gap", "method": {"name": "HSE06, without phonons or spin–orbit coupling", "program": "dft", "known_error": "In our tests on 44 magnetic insulators of 3d metals, HSE06 missed the measured gap, mostly an edge of absorption, by 0.7 eV on average, and was usually too wide."}, "notes": ["Excitations within a partly filled d shell can absorb light far below this gap.", "Coordinates of k are in the reciprocal axes of the conventional cell.", "The remaining notes are on the crystal's structure and ground state.", "r²SCAN+U can choose the wrong magnetic order, or give one to a crystal that really has none."], "structure": {"cell": {"a": 5.358, "b": 8.111, "c": 8.244, "alpha": 89.76, "beta": 87.91, "gamma": 80.5}, "sites": [["Ba", "2i", 0.2207, 0.6193, 0.3123], ["Mg", "1a", 0, 0, 0], ["Fe", "2i", 0.2411, 0.698, 0.7901], ["B", "2i", 0.3886, 0.041, 0.7421], ["P", "2i", 0.2786, 0.3108, 0.9415], ["P", "2i", 0.2973, 0.2029, 0.4365], ["O", "2i", 0.0276, 0.2448, 0.978], ["O", "2i", 0.0516, 0.3104, 0.3874], ["O", "2i", 0.2295, 0.4483, 0.8112], ["O", "2i", 0.2345, 0.9396, 0.8175], ["O", "2i", 0.2407, 0.1448, 0.6125], ["O", "2i", 0.3642, 0.044, 0.3287], ["O", "2i", 0.3939, 0.3671, 0.0909], ["O", "2i", 0.4727, 0.1648, 0.8579], ["O", "2i", 0.4872, 0.6947, 0.5679]], "relaxed_in": "r²SCAN+U (U = 2.5 eV on Fe)", "starting_structure": "a calculated one from the Alexandria database"}, "values": {"band_gap_eV": 4.33, "gap_type": "direct", "valence_top_at": "zone-boundary point k = (0.5, 0.5, 0)", "conduction_bottom_at": "zone-boundary point k = (0.5, 0.5, 0)", "least_direct_gap_eV": 4.33, "sizes_of_the_largest_moments_within_atomic_spheres_μB": {"Fe": 3.39}}, "ground_state": {"method": "r²SCAN+U", "program": "dft", "energy_above_hull_meV_per_atom": 22, "band_gap_eV": 3.66, "magnetic_order": "antiferromagnetic"}, "notes_on_the_results": {"notes": ["The remaining notes are on the crystal's structure and ground state.", "Another structure of this formula, one from the Materials Project in space group P1, lies 12 meV per atom below the crystal."]}, "run_times": {"this_property": ["HSE06 single point with band energies (29 atoms, 18 k-points, bands at 6 k-points, spin-polarised): 90 s on 16 vCPUs (AMD EPYC)."]}}